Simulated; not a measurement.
{"series": "Core levels after adsorption of compounds of Hf on bare hexagonal La₂O₃(0001)", "what_changes": "the ligands", "about": "These values are gathered from the members' own records, and the series may have further members that aren't given here. A pair of members is compared in the methods that have both. The methods disagree on it if two put it in opposite orders, each by more than any stated margin, and it's otherwise too close to tell if one is within that margin. Signs are counted likewise. A percentage is null where the mean size is within the margin. Agreement between methods doesn't show that they're right.", "quantities": [{"quantity": "Hf 4f7/2 binding energy from the clean face's vacuum level, in eV", "methods_and_checks": ["Plane-wave PAW DFT in VASP 6.6.1, as the difference of total energies with and without a core hole, corrected on a surface for the hole's periodic images. Each functional takes the same structure, which r²SCAN+rVV10 in our DFT code relaxed, mostly from a learned potential's proposal. Each element's binding energies are tied to one measured line, so the functionals' agreement on their size shows little, and it's their changes between members that test them. The runs have a frozen core, and on our test molecules r²SCAN's 2p shifts of Al, Si, P and S were on average 6 to 7% larger than all-electron PySCF's, by up to 0.6 eV, and some metals' were off by as large a share or more. A small shift whose initial- and final-state parts nearly cancel can be off by a larger one. A member with unlike atoms of an element gives the sort that its note names. Unless the quantity names an element, that atom can be of another element from one member to the next, as the one that binds comes first. Outside metals each face has its own zero, its vacuum level, so a change of binding energy between faces includes that of their potentials, and spectra wouldn't show it as it stands. Members can differ in their site and coverage, and their own records have the known errors."], "members": [{"member": "HfCl4", "note": "4f7/2 of Hf in HfCl4, bonded to 4 Cl, and to O of the surface; its own record has a doubt; its sort is unchecked against measurements. Its energy was slow to settle, as La₂O₃'s is without a hole too.", "r²SCAN": 21.59, "HSE06": 21.67, "PBEsol": 21.21}, {"member": "Hf(NMe2)4", "note": "4f7/2 of Hf in Hf(NMe2)4, bonded to 4 N, and to O of the surface; its own record has a doubt; its sort is unchecked against measurements. Its energy was slow to settle, as La₂O₃'s is without a hole too.", "r²SCAN": 19.9, "HSE06": 19.95, "PBEsol": 19.6}, {"member": "HfCp(NMe2)3", "note": "4f7/2 of Hf in HfCp(NMe2)3, bonded to 3 N and 5 C, and to O of the surface; its own record has a doubt; its sort is unchecked against measurements. Its energy was slow to settle, as La₂O₃'s is without a hole too.", "r²SCAN": 20.49, "HSE06": 20.51, "PBEsol": 20.19}], "agreement": {"margin": 0.1, "all methods": {"on_each_member's_sign": {"agree": 3, "disagree": 0}, "on_each_pair's_order": {"agree": 3, "disagree": 0}}, "HSE06 against r²SCAN": {"on_each_member's_sign": {"agree": 3, "disagree": 0}, "on_each_pair's_order": {"agree": 3, "disagree": 0}, "mean_difference": 0.05, "mean_absolute_difference_as_percent_of_the_mean_size": 0.2, "mean_absolute_difference_in_changes_between_members_as_percent_of_their_mean_size": 3.6}, "PBEsol against r²SCAN": {"on_each_member's_sign": {"agree": 3, "disagree": 0}, "on_each_pair's_order": {"agree": 3, "disagree": 0}, "mean_difference": -0.327, "mean_absolute_difference_as_percent_of_the_mean_size": 1.6, "mean_absolute_difference_in_changes_between_members_as_percent_of_their_mean_size": 4.7}}}, {"quantity": "shift of the named atom's line from the free molecule's, in eV", "methods_and_checks": ["Plane-wave PAW DFT in VASP 6.6.1, as the difference of total energies with and without a core hole, corrected on a surface for the hole's periodic images. Each functional takes the same structure, which r²SCAN+rVV10 in our DFT code relaxed, mostly from a learned potential's proposal. Each element's binding energies are tied to one measured line, so the functionals' agreement on their size shows little, and it's their changes between members that test them. The runs have a frozen core, and on our test molecules r²SCAN's 2p shifts of Al, Si, P and S were on average 6 to 7% larger than all-electron PySCF's, by up to 0.6 eV, and some metals' were off by as large a share or more. A small shift whose initial- and final-state parts nearly cancel can be off by a larger one. A member with unlike atoms of an element gives the sort that its note names. Unless the quantity names an element, that atom can be of another element from one member to the next, as the one that binds comes first. Outside metals each face has its own zero, its vacuum level, so a change of binding energy between faces includes that of their potentials, and spectra wouldn't show it as it stands. Members can differ in their site and coverage, and their own records have the known errors."], "members": [{"member": "HfCl4", "note": "4f7/2 of Hf in HfCl4, bonded to 4 Cl, and to O of the surface; counted from free HfCl4's Hf bonded to 4 Cl; its own record has a doubt; its sort is unchecked against measurements. Its energy was slow to settle, as La₂O₃'s is without a hole too.", "r²SCAN": -2.68, "HSE06": -2.6, "PBEsol": -2.68}, {"member": "Hf(NMe2)4", "note": "4f7/2 of Hf in Hf(NMe2)4, bonded to 4 N, and to O of the surface; counted from free Hf(NMe2)4's Hf bonded to 4 N; its own record has a doubt; its sort is unchecked against measurements. Its energy was slow to settle, as La₂O₃'s is without a hole too.", "r²SCAN": -0.3, "HSE06": -0.24, "PBEsol": -0.32}, {"member": "HfCp(NMe2)3", "note": "4f7/2 of Hf in HfCp(NMe2)3, bonded to 3 N and 5 C, and to O of the surface; counted from free HfCp(NMe2)3's Hf bonded to 3 N and 5 C; its own record has a doubt; its sort is unchecked against measurements. Its energy was slow to settle, as La₂O₃'s is without a hole too.", "r²SCAN": 0.05, "HSE06": 0.13, "PBEsol": 0.02}], "agreement": {"margin": 0.1, "all methods": {"on_each_member's_sign": {"agree": 2, "disagree": 0, "too_close_to_tell": 1}, "on_each_pair's_order": {"agree": 3, "disagree": 0}}, "HSE06 against r²SCAN": {"on_each_member's_sign": {"agree": 2, "disagree": 0, "too_close_to_tell": 1}, "on_each_pair's_order": {"agree": 3, "disagree": 0}, "mean_difference": 0.0733, "mean_absolute_difference_as_percent_of_the_mean_size": 7.3, "mean_absolute_difference_in_changes_between_members_as_percent_of_their_mean_size": 0.7}, "PBEsol against r²SCAN": {"on_each_member's_sign": {"agree": 2, "disagree": 0, "too_close_to_tell": 1}, "on_each_pair's_order": {"agree": 3, "disagree": 0}, "mean_difference": -0.0167, "mean_absolute_difference_as_percent_of_the_mean_size": 1.7, "mean_absolute_difference_in_changes_between_members_as_percent_of_their_mean_size": 1.1}}}, {"quantity": "shift from the substrate's own line, of a surface atom that the species has changed, in eV", "methods_and_checks": ["Plane-wave PAW DFT in VASP 6.6.1, as the difference of total energies with and without a core hole, corrected on a surface for the hole's periodic images. Each functional takes the same structure, which r²SCAN+rVV10 in our DFT code relaxed, mostly from a learned potential's proposal. Each element's binding energies are tied to one measured line, so the functionals' agreement on their size shows little, and it's their changes between members that test them. The runs have a frozen core, and on our test molecules r²SCAN's 2p shifts of Al, Si, P and S were on average 6 to 7% larger than all-electron PySCF's, by up to 0.6 eV, and some metals' were off by as large a share or more. A small shift whose initial- and final-state parts nearly cancel can be off by a larger one. A member with unlike atoms of an element gives the sort that its note names. Unless the quantity names an element, that atom can be of another element from one member to the next, as the one that binds comes first. Outside metals each face has its own zero, its vacuum level, so a change of binding energy between faces includes that of their potentials, and spectra wouldn't show it as it stands. Members can differ in their site and coverage, and their own records have the known errors."], "members": [{"member": "HfCl4", "note": "1s of surface O bonded to 3 La, and to Hf of the species; its own record has a doubt; its sort is unchecked against measurements. Its energy was slow to settle, as La₂O₃'s is without a hole too.", "r²SCAN": 1.97, "HSE06": 2.06, "PBEsol": 1.79}, {"member": "Hf(NMe2)4", "note": "1s of surface O bonded to 3 La, and to Hf of the species; its own record has a doubt; its sort is unchecked against measurements. Its energy was slow to settle, as La₂O₃'s is without a hole too.", "r²SCAN": 0.67, "HSE06": 0.72, "PBEsol": 0.55}, {"member": "HfCp(NMe2)3", "note": "1s of surface O bonded to 3 La, and to Hf of the species; its own record has a doubt; its sort is unchecked against measurements. Its energy was slow to settle, as La₂O₃'s is without a hole too.", "r²SCAN": 0.72, "HSE06": 0.77, "PBEsol": 0.62}], "agreement": {"margin": 0.1, "all methods": {"on_each_member's_sign": {"agree": 3, "disagree": 0}, "on_each_pair's_order": {"agree": 2, "disagree": 0, "too_close_to_tell": 1}}, "HSE06 against r²SCAN": {"on_each_member's_sign": {"agree": 3, "disagree": 0}, "on_each_pair's_order": {"agree": 2, "disagree": 0, "too_close_to_tell": 1}, "mean_difference": 0.0633, "mean_absolute_difference_as_percent_of_the_mean_size": 5.7, "mean_absolute_difference_in_changes_between_members_as_percent_of_their_mean_size": 3.1}, "PBEsol against r²SCAN": {"on_each_member's_sign": {"agree": 3, "disagree": 0}, "on_each_pair's_order": {"agree": 2, "disagree": 0, "too_close_to_tell": 1}, "mean_difference": -0.133, "mean_absolute_difference_as_percent_of_the_mean_size": 11.9, "mean_absolute_difference_in_changes_between_members_as_percent_of_their_mean_size": 6.2}}}, {"quantity": "N 1s binding energy from the clean face's vacuum level, in eV", "methods_and_checks": ["Plane-wave PAW DFT in VASP 6.6.1, as the difference of total energies with and without a core hole, corrected on a surface for the hole's periodic images. Each functional takes the same structure, which r²SCAN+rVV10 in our DFT code relaxed, mostly from a learned potential's proposal. Each element's binding energies are tied to one measured line, so the functionals' agreement on their size shows little, and it's their changes between members that test them. The runs have a frozen core, and on our test molecules r²SCAN's 2p shifts of Al, Si, P and S were on average 6 to 7% larger than all-electron PySCF's, by up to 0.6 eV, and some metals' were off by as large a share or more. A small shift whose initial- and final-state parts nearly cancel can be off by a larger one. A member with unlike atoms of an element gives the sort that its note names. Unless the quantity names an element, that atom can be of another element from one member to the next, as the one that binds comes first. Outside metals each face has its own zero, its vacuum level, so a change of binding energy between faces includes that of their potentials, and spectra wouldn't show it as it stands. Members can differ in their site and coverage, and their own records have the known errors."], "members": [{"member": "Hf(NMe2)4", "note": "1s of N in Hf(NMe2)4, bonded to 2 C and Hf, and to La of the surface; its own record has a doubt; its sort is unchecked against measurements. Its energy was slow to settle, as La₂O₃'s is without a hole too.", "r²SCAN": 402.41, "HSE06": 402.48, "PBEsol": 402.54}, {"member": "HfCp(NMe2)3", "note": "1s of N in HfCp(NMe2)3, bonded to 2 C and Hf, and to La of the surface; its own record has a doubt; its sort is unchecked against measurements. Its energy was slow to settle, as La₂O₃'s is without a hole too.", "r²SCAN": 402.45, "HSE06": 402.53, "PBEsol": 402.58}], "agreement": {"margin": 0.1, "all methods": {"on_each_member's_sign": {"agree": 2, "disagree": 0}, "on_each_pair's_order": {"agree": 0, "disagree": 0, "too_close_to_tell": 1}}, "HSE06 against r²SCAN": {"on_each_member's_sign": {"agree": 2, "disagree": 0}, "on_each_pair's_order": {"agree": 0, "disagree": 0, "too_close_to_tell": 1}, "mean_difference": 0.075, "mean_absolute_difference_as_percent_of_the_mean_size": 0.0, "mean_absolute_difference_in_changes_between_members_as_percent_of_their_mean_size": null}, "PBEsol against r²SCAN": {"on_each_member's_sign": {"agree": 2, "disagree": 0}, "on_each_pair's_order": {"agree": 0, "disagree": 0, "too_close_to_tell": 1}, "mean_difference": 0.13, "mean_absolute_difference_as_percent_of_the_mean_size": 0.0, "mean_absolute_difference_in_changes_between_members_as_percent_of_their_mean_size": null}}}, {"quantity": "C 1s binding energy from the clean face's vacuum level, in eV", "methods_and_checks": ["Plane-wave PAW DFT in VASP 6.6.1, as the difference of total energies with and without a core hole, corrected on a surface for the hole's periodic images. Each functional takes the same structure, which r²SCAN+rVV10 in our DFT code relaxed, mostly from a learned potential's proposal. Each element's binding energies are tied to one measured line, so the functionals' agreement on their size shows little, and it's their changes between members that test them. The runs have a frozen core, and on our test molecules r²SCAN's 2p shifts of Al, Si, P and S were on average 6 to 7% larger than all-electron PySCF's, by up to 0.6 eV, and some metals' were off by as large a share or more. A small shift whose initial- and final-state parts nearly cancel can be off by a larger one. A member with unlike atoms of an element gives the sort that its note names. Unless the quantity names an element, that atom can be of another element from one member to the next, as the one that binds comes first. Outside metals each face has its own zero, its vacuum level, so a change of binding energy between faces includes that of their potentials, and spectra wouldn't show it as it stands. Members can differ in their site and coverage, and their own records have the known errors."], "members": [{"member": "Hf(NMe2)4", "note": "1s of C in Hf(NMe2)4, bonded to 3 H and N; its own record has a doubt; its sort is unchecked against measurements. Its energy was slow to settle, as La₂O₃'s is without a hole too.", "r²SCAN": 290.08, "HSE06": 290.12, "PBEsol": 290.01}, {"member": "HfCp(NMe2)3", "note": "1s of C in HfCp(NMe2)3, bonded to 3 H and N; its own record has a doubt; its sort is unchecked against measurements. Its energy was slow to settle, as La₂O₃'s is without a hole too.", "r²SCAN": 290.15, "HSE06": 290.21, "PBEsol": 290.05}], "agreement": {"margin": 0.1, "all methods": {"on_each_member's_sign": {"agree": 2, "disagree": 0}, "on_each_pair's_order": {"agree": 0, "disagree": 0, "too_close_to_tell": 1}}, "HSE06 against r²SCAN": {"on_each_member's_sign": {"agree": 2, "disagree": 0}, "on_each_pair's_order": {"agree": 0, "disagree": 0, "too_close_to_tell": 1}, "mean_difference": 0.05, "mean_absolute_difference_as_percent_of_the_mean_size": 0.0, "mean_absolute_difference_in_changes_between_members_as_percent_of_their_mean_size": null}, "PBEsol against r²SCAN": {"on_each_member's_sign": {"agree": 2, "disagree": 0}, "on_each_pair's_order": {"agree": 0, "disagree": 0, "too_close_to_tell": 1}, "mean_difference": -0.085, "mean_absolute_difference_as_percent_of_the_mean_size": 0.0, "mean_absolute_difference_in_changes_between_members_as_percent_of_their_mean_size": null}}}]}